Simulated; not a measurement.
{"film": "amorphous InGaZnO₄", "defect": "an oxygen vacancy", "method": "Plane-wave PAW DFT in VASP 6.6.1, with the potentials In_d, Ga_d_GW, Zn, O and H, at 450 eV, in a periodic amorphous cell of about 72 metal atoms, made self-consistent at the one k-point (¼, ¼, ¼). Each run begins with a rough one in PBEsol, which in a charged cell gives a BRMIX warning, as it starts from neutral atoms. Every run is a single point at a structure that r²SCAN relaxed in our DFT code, in a cell that a learned potential had quenched. A defect's structure is a minimum from a search about one site. It needn't be the lowest there, nor its charge the stable one. The cell has one defect for about 100 O, and a uniform background cancels any charge. Its O are matched to the perfect film's by the least movement, which also names any vacant site, and a distance from the defect is from the nearest of that site and its H. r²SCAN and LAK are meta-GGAs, and HSE06 is a screened hybrid. A shift is a core electron's binding energy, as XPS sees it, less its element's mean in the perfect cell. An initial-state shift has no hole, and is that of the depth of r²SCAN's 1s level, for the metals too. A shift with the hole comes from the cost in total energy of taking an electron from one atom's O 1s, In 3d, Ga 2p or Zn 2p shell and out of the cell, while the valence electrons relax, without spin, and the atoms and the other core electrons are held. That cost less the 1s level's depth is set against its mean over eight O, or two atoms of that metal, drawn at random from the perfect cell, and the difference is added to the initial-state shift. A defect's cell is aligned with the perfect one on the levels of the half of the atoms that lie furthest from the defect. The atoms described are any hydroxyl's O, the nearest metal to any H on metal and, where electrons are trapped, the nearby metal or pair of metals whose spheres gain most s electrons in r²SCAN. Beside an H, those must also match the metals that hold the electrons in our DFT code. If that leaves no O or no metal, the most changed one is added, which is that within 4 Å whose 1s level the defect moves most, up or down. In, Ga and Zn count as bonded to O within 2.65, 2.35 and 2.5 Å, and to H within 2.45, 2.2 and 2.25, and H to O within 1.3.", "film's_making": "The film is modelled by 8 cubic, periodic and stoichiometric cells of 168 atoms, with no surface and no hydrogen of their own. A learned potential cooled each from a melt, at 10 K/ps from 1,900 to 700 K, at no pressure. r²SCAN relaxed the cells to zero pressure, though a cube keeps a shear stress of about 1 GPa, and aged them: it put a vacancy (neutral, and +2) or a proton at each O, or a hydride beside each metal atom, relaxed, undid that and relaxed again, and kept any form that was over 0.04 eV lower with no O–O or metal–metal bond. A wider search can still find lower ones. A sputtered or ALD film isn't made so, and its structure may differ.", "known_errors": "An initial-state shift can have the wrong sign beside a defect: in our first 450 or so defects, r²SCAN's hole added 0.4 to 1.0 eV at a hydroxyl, and took 0.3 to 1.0 eV from a metal with trapped electrons, 0.2 ± 0.1 from a hydride's metal and 0.1 ± 0.2 from an O beside a vacancy. Beside a charged defect that was alone, with no free carriers, the shifts would be roughly 0.2 eV higher for each positive charge and lower for each negative one, which can be 100% of them, and that isn't added. The few drawn atoms leave the zero of the shifts with a hole unsure by about 0.04 eV, or 8% of a shift of 0.5 eV. In five defects' cells, a cutoff of 600 eV or four k-points moved r²SCAN's shifts by at most 0.01 eV, or 2% of their mean size. Between gases, such shifts were within about 5% of those of PySCF with all electrons, though each metal had only two or three gases. No larger cell was tried, and no second code has repeated a film.", "lab_check": "Against hydroxyls' measured O 1s shifts in eight crystalline hydroxides and oxyhydroxides, r²SCAN's were 14% (0.16 eV) off on average, mostly too small, which passes our bar of 25%. LAK's and HSE06's were 12% off. In amorphous InGaZnO₄, ZnGa₂O₄ and ZnAl₂O₄, seven separations of O 1s from a metal's line, less the same in that metal's own oxide, were 92% (0.23 eV) off in r²SCAN, which misses that bar, though the sources themselves scatter by 0.1 to 0.3 eV. The shifts of metal–metal bonds in GaSe and InSe had the right sign and were 33% too small, but are too few for a test. No shift at a vacancy or a hydride was checked.", "series": "XPS shifts: oxygen vacancies in amorphous InGaZnO₄", "cell": {"name": "cell 3, site 113", "atoms_with_no_defect": "In24 Ga24 Zn24 O96", "side_Å": 12.92, "film's_density_g/cm³": 5.84}, "charge": "+2", "metals_about_the_vacant_site_in_the_perfect_film": "InGa2", "atoms_within_4_Å_of_the_defect_or_described_below,_by_their_numbers_in_this_cell,_xyz_in_Å": "the vacant site: 0.00 0.00 0.00; In 16: 1.88 0.69 0.52; O 146: 1.34 -1.48 0.62; Ga 29: 0.00 1.18 -2.33; O 97: 1.63 1.50 -1.45; Ga 46: -0.18 -2.58 0.82; O 158: -1.25 2.04 -1.30; O 160: -1.54 1.50 1.71; O 134: -1.11 -1.53 1.99; Ga 33: -2.33 1.49 0.07; O 107: 0.00 -0.62 -2.76; Zn 67: 0.20 1.22 2.73; O 81: 1.09 2.51 1.45; O 127: -3.28 -0.01 -0.38; O 113: -0.74 -3.14 -0.89; O 102: 2.11 0.29 2.60; Zn 51: -1.24 -2.15 -2.42; In 7: 2.43 -1.78 2.43; O 73: 3.85 0.80 -0.08", "about_this_form": ["The film doesn't go back once this defect is undone, so its changes include a lasting rearrangement."], "atoms": [{"line": "O 1s of atom 107", "is": "the most changed O within 4 Å", "neighbours_(and_how_many_O_each_metal_has)": "Ga at 1.85 Å (4 O), Ga at 1.86 Å (4 O), Zn at 2.00 Å (4 O)", "from_the_defect_Å": 2.83, "in_the_perfect_film": "Ga at 1.87 Å (4 O), Ga at 1.93 Å (4 O), Ga at 1.93 Å (4 O)", "moved_from_there_Å": 0.36, "initial-state_shift_in_r²SCAN_eV": 0.23, "of_which_the_change_from_the_perfect_film_eV": -0.67, "shift_with_the_hole_eV": {"r²SCAN": 0.44, "LAK": 0.45, "HSE06": 0.45}}, {"line": "In 3d of atom 7", "is": "the most changed metal within 4 Å", "neighbours": "O at 2.04, 2.08, 2.11, 2.14 and 2.19 Å; nearest metal Ga at 2.93 Å", "from_the_defect_Å": 3.88, "in_the_perfect_film": "O at 2.07, 2.12, 2.12, 2.21 and 2.24 Å; nearest metal Ga at 3.03 Å", "moved_from_there_Å": 0.78, "initial-state_shift_in_r²SCAN_eV": -0.23, "of_which_the_change_from_the_perfect_film_eV": -0.48, "shift_with_the_hole_eV": {"r²SCAN": -0.17, "LAK": -0.18, "HSE06": -0.15}}], "other_atoms_within_4_Å": {"columns": "the atom (and its neighbours), its distance from the defect in Å, its initial-state shift in r²SCAN, and the change in that from the perfect film, in eV", "rows": ["In 16 (5 O) 2.07 0.39 0.45", "O 146 (In2Ga, was InGa2) 2.09 0.04 -0.38", "Ga 29 (4 O) 2.61 -0.07 -0.46", "O 97 (InGaZn2) 2.64 0.78 0.24", "Ga 46 (4 O) 2.71 0.18 -0.28", "O 158 (Ga3) 2.72 -0.02 -0.15", "O 160 (InGaZn) 2.74 0.10 0.04", "O 134 (Ga2, was InGaZn) 2.74 -0.43 -0.28", "Ga 33 (4 O) 2.77 0.08 0.11", "Zn 67 (4 O) 2.99 0.29 0.41", "O 81 (InZn3, was InZn2) 3.10 -0.17 0.51", "O 127 (GaZn2) 3.30 -0.02 -0.26", "O 113 (InGaZn2) 3.35 0.53 0.05", "O 102 (In3Zn) 3.36 0.15 -0.11", "Zn 51 (4 O) 3.46 0.18 -0.03", "O 73 (InGaZn) 3.93 -0.18 0.07"]}, "initial-state_shifts_in_r²SCAN_of_the_cell's_95_O": {"mean_change_from_the_perfect_film_of_the_11_within_4_Å_eV": -0.09, "greatest_eV": {"here": 0.78, "at_the_same_sites_in_the_perfect_film": 1.0}, "number_over_+0.8_eV": {"here": 0, "at_the_same_sites_in_the_perfect_film": 2}}, "rough_addition_to_the_shifts_beside_the_defect_if_it_were_alone,_with_no_background_or_free_carriers,_as_a_point_charge_in_the_film's_calculated_static_permittivity_eV": 0.4, "mean_seconds_for_one_hole_on_16_vCPUs,_with_the_last_two_starting_from_r²SCAN's_orbitals": {"the start in PBEsol": 248, "r²SCAN": 406, "LAK": 420, "HSE06": 2696}, "run_times": ["r²SCAN ground state, with core levels and field gradients, in VASP, 2 runs (167 to 168 atoms): 440 to 592 s each on 16 vCPUs (AMD EPYC, Intel Xeon).", "single points with a core hole in r²SCAN, then LAK, then HSE06, in VASP, 2 runs (167 atoms): 3,673 to 3,869 s each on 16 vCPUs (AMD EPYC, Intel Xeon).", "LAK ground state, with core levels and field gradients, in VASP (167 atoms): 817 s on 16 vCPUs (AMD EPYC).", "HSE06 ground state, with core levels and field gradients, in VASP (167 atoms): 3,506 s on 16 vCPUs (AMD EPYC)."]}